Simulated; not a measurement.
{"formula": "AgMnSnSe4", "space_group": "Imma", "property": "phonon spectrum", "method": {"name": "harmonic phonons by finite displacements in r²SCAN", "program": "The DFT code for the forces and phonopy 4.13 for the interpolation, with our own scripts for the force constants and sums", "known_error": "In our tests on crystals that r²SCAN makes magnetic metals, the highest optical frequency at Γ, without any longitudinal shift, was typically 4% from the measured one and at worst 19% (12 crystals), but it gave a stable ferromagnet (hcp Co) a large imaginary mode in two programs."}, "notes": ["The force constants are from frozen waves at 5 distinct wavevectors, on a superlattice that is at least 15 Å across. The softest waves were calculated again with more k-points.", "The electrons are smeared by 0.15 eV, which weakens any anomaly that comes from the Fermi surface.", "The sums over the modes are given whether or not the crystal survives to each temperature, and leave out anharmonicity, thermal expansion, the electrons' part and the spins' part.", "The k-points can move a metal's low modes far: in our tests a denser mesh raised one by half in one metal, and made a large imaginary one real in another.", "An instability that the Fermi surface causes between the calculated wavevectors could be missed, as could a weak one to a uniform strain.", "The Debye temperature is that of a Debye spectrum with the same mean frequency, and can lie far from the usual one, which rests on the sound waves.", "The dispersion's lines are in the reciprocal axes of the conventional cell, and run from Γ up to the wave that doubles the primitive cell. A point with * is interpolated, which is least sure for the lowest branches, and can make a real mode imaginary.", "Wavevectors q are in the reciprocal axes of the conventional cell.", "The values leave out spin–orbit coupling.", "The remaining notes are on the crystal's structure and ground state.", "Without a U, r²SCAN can turn an insulating sulfide or selenide with moments into a metal, as r²SCAN did GaV₄S₈ in our tests, though most such metals had no gap in HSE06 either.", "r²SCAN can give a metal moments that are too large, or that the real one lacks, and can choose the wrong order."], "structure": {"cell": {"a": 7.796, "b": 8.001, "c": 10.918}, "sites": [["Ag", "4e", 0, 0.25, 0.6419], ["Mn", "4c", 0.25, 0.25, 0.25], ["Sn", "4a", 0, 0, 0], ["Se", "8h", 0, 0.0304, 0.2452], ["Se", "8i", 0.2399, 0.25, 0.0118]], "relaxed_in": "r²SCAN", "starting_structure": "a calculated one from the Alexandria database"}, "values": {"has_imaginary_modes": false, "highest_frequency_cm-1": 233, "optical_frequencies_at_gamma_cm-1": [50, 54, 56, 60, 60, 60, 63, 63, 65, 82, 86, 94, 96, 107, 108, 121, 124, 137, 141, 143, 144, 145, 158, 162, 169, 173, 174, 176, 179, 179, 181, 192, 195, 196, 208, 226, 227, 229, 233], "frequencies_at_zone_boundary_cm-1": {"q = (1/2, 0, 1/2)": [26, 27, 46, 49, 50, 58, 64, 64, 68, 70, 81, 87, 88, 103, 110, 111, 111, 115, 116, 129, 132, 137, 138, 141, 142, 155, 158, 160, 163, 167, 175, 176, 177, 190, 191, 201, 205, 206, 214, 221, 224, 230], "q = (0, 1/2, 1/2)": [30, 31, 38, 42, 54, 63, 64, 70, 73, 80, 82, 90, 96, 100, 101, 108, 109, 112, 119, 126, 129, 133, 143, 143, 146, 153, 155, 157, 165, 172, 175, 180, 183, 190, 191, 193, 197, 211, 215, 220, 226, 229], "q = (0, 0, 1)": [35, 41, 47, 50, 59, 61, 64, 66, 69, 71, 72, 85, 92, 93, 102, 108, 111, 111, 121, 128, 130, 132, 139, 139, 143, 157, 157, 158, 161, 165, 168, 169, 193, 196, 196, 199, 206, 207, 211, 213, 216, 223], "q = (1/2, 1/2, 0)": [41, 41, 44, 44, 61, 61, 71, 71, 76, 76, 82, 82, 92, 92, 94, 94, 112, 112, 123, 123, 132, 132, 142, 142, 148, 148, 153, 153, 171, 171, 175, 175, 185, 185, 196, 196, 203, 203, 217, 217, 224, 224]}, "dispersion_cm-1": {"(ζ, 0, 0)": {"ζ = 0": [0, 0, 0, 50, 54, 56, 60, 60, 60, 63, 63, 65, 82, 86, 94, 95, 107, 108, 121, 124, 137, 141, 143, 144, 145, 158, 162, 169, 173, 174, 176, 179, 179, 181, 192, 195, 196, 208, 226, 227, 229, 233], "ζ = 1/2*": [21, 38, 47, 49, 57, 58, 58, 62, 63, 65, 65, 83, 89, 102, 105, 107, 114, 115, 119, 122, 130, 136, 138, 140, 144, 155, 158, 158, 164, 168, 172, 174, 179, 189, 193, 200, 201, 214, 217, 219, 225, 225], "ζ = 1": [35, 41, 47, 50, 59, 61, 64, 66, 69, 71, 72, 85, 92, 93, 102, 108, 111, 111, 121, 128, 130, 132, 139, 139, 143, 157, 157, 158, 161, 165, 168, 169, 193, 196, 196, 199, 206, 207, 211, 213, 216, 223]}, "(0, ζ, 0)": {"ζ = 0": [0, 0, 0, 50, 54, 56, 60, 60, 60, 63, 63, 65, 82, 86, 94, 95, 107, 108, 121, 124, 137, 141, 143, 144, 145, 158, 162, 169, 173, 174, 176, 179, 179, 181, 192, 195, 196, 208, 226, 227, 229, 233], "ζ = 1/2*": [23, 39, 40, 42, 56, 61, 64, 64, 65, 73, 83, 86, 89, 95, 98, 107, 112, 115, 115, 127, 128, 129, 142, 144, 145, 151, 157, 160, 165, 172, 175, 175, 185, 190, 192, 194, 197, 215, 216, 220, 221, 227], "ζ = 1": [35, 41, 47, 50, 59, 61, 64, 66, 69, 71, 72, 85, 92, 93, 102, 108, 111, 111, 121, 128, 130, 132, 139, 139, 143, 157, 157, 158, 161, 165, 168, 169, 193, 196, 196, 199, 206, 207, 211, 213, 216, 223]}, "(0, 0, ζ)": {"ζ = 0": [0, 0, 0, 50, 54, 56, 60, 60, 60, 63, 63, 65, 82, 86, 94, 95, 107, 108, 121, 124, 137, 141, 143, 144, 145, 158, 162, 169, 173, 174, 176, 179, 179, 181, 192, 195, 196, 208, 226, 227, 229, 233], "ζ = 1/2*": [26, 30, 49, 51, 52, 56, 64, 65, 65, 67, 74, 77, 91, 98, 98, 105, 114, 116, 118, 120, 134, 137, 142, 142, 147, 157, 158, 162, 162, 172, 174, 175, 186, 187, 195, 195, 198, 213, 221, 221, 222, 228], "ζ = 1": [35, 41, 47, 50, 59, 61, 64, 66, 69, 71, 72, 85, 92, 93, 102, 108, 111, 111, 121, 128, 130, 132, 139, 139, 143, 157, 157, 158, 161, 165, 168, 169, 193, 196, 196, 199, 206, 207, 211, 213, 216, 223]}}, "density_of_states": {"bin_width_cm-1": 20, "percent_of_modes": [0, 4, 9, 13, 8, 10, 10, 12, 11, 10, 7, 6]}, "mean_frequency_cm-1": 130, "mean_frequency_by_element_cm-1": {"Ag": 85, "Mn": 167, "Sn": 118, "Se": 135}, "debye_temperature_of_the_mean_frequency_K": 250, "widest_gap_cm-1": 0, "zero_point_energy_meV_per_atom": 24.2, "vibrational_free_energy_meV_per_atom": {"50 K": 23, "100 K": 17, "200 K": -8, "298 K": -44, "600 K": -199, "1000 K": -465}, "vibrational_entropy_J_per_K_mol_atoms": {"50 K": 6.2, "100 K": 16.2, "200 K": 30.7, "298 K": 40.1, "600 K": 57.2, "1000 K": 69.9}, "isochoric_heat_capacity_J_per_K_mol_atoms": {"50 K": 10.2, "100 K": 18.4, "200 K": 22.9, "298 K": 24.0, "600 K": 24.7, "1000 K": 24.9}, "isochoric_specific_heat_at_298_K_J_per_g_K": 0.281, "mean_on_site_force_constant_N_per_m": {"Ag": 59, "Mn": 100, "Sn": 121, "Se": 98}, "rms_displacement_along_one_axis_at_298_K_Å": {"Ag": 0.142, "Mn": 0.113, "Sn": 0.118, "Se": 0.115}, "rms_displacement_along_one_axis_at_0_K_Å": {"Ag": 0.049, "Mn": 0.048, "Sn": 0.041, "Se": 0.045}, "rms_displacement_by_axis_at_298_K_Å": {"Ag": {"a": 0.155, "b": 0.128, "c": 0.142}, "Mn": {"a": 0.112, "b": 0.118, "c": 0.11}, "Sn": {"a": 0.129, "b": 0.111, "c": 0.113}, "Se": {"a": 0.118, "b": 0.113, "c": 0.114}}}, "ground_state": {"method": "r²SCAN", "program": "dft", "energy_above_hull_meV_per_atom": 10, "magnetic_order": "ferromagnetic"}, "notes_on_the_results": {"notes": ["The zone's boundary is listed only where a wave doubles the cell. The softest mode there has 46% of its kinetic energy on Se, 31% on Sn and 19% on Ag, and moves the atoms mostly along b. Sn moves furthest.", "The spectrum has no gap wider than 6 cm⁻¹.", "The forces are those of its calculated ferromagnetic order at 0 K."]}, "run_times": {"this_property": ["r²SCAN single point, 80 runs (spin-polarised): from 21 s (14 atoms, 128 k-points) to 7.8 min (28 atoms, 192 k-points) on 16 vCPUs, summing to 3.1 h.", "phonopy, phonon spectrum and thermal properties from given force constants (14 atoms): 2 s on 4 vCPUs (AMD EPYC).", "phonopy, phonon density of states from given force constants (14 atoms): 2 s on 4 vCPUs (AMD EPYC).", "phonopy, phonon dispersion from given force constants (14 atoms): 2 s on 4 vCPUs (AMD EPYC).", "Together these used 50 vCPU-hours."]}}